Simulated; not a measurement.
{"formula": "C12H12CaN2O8", "space_group": "P2_1/c", "property": "point defect", "of": {"defect": "N vacancy"}, "method": {"name": "r²SCAN+rVV10 supercell at one k-point, searched from several starting structures in PBEsol, corrected for its size, and set against HSE06's band edges", "program": "VASP 6.6.1, with our DFT code for the band edges and the permittivity, and pydefect 0.10.1 for the correction", "known_error": "Seven anion vacancies' levels were 0.6 eV from measured ones on average; formation energies were 0.5 eV off for Schottky and Frenkel pairs, nearly all in halides, and a like calculation of neutral oxygen vacancies was 0.8 eV off."}, "notes": ["Charges from +3 to −1 were calculated, in a supercell of 140 atoms whose images lie 11.2 Å apart. There, at one mean-value k-point, away from Γ, VASP relaxed 15 defect structures with PBEsol, and then, with r²SCAN+rVV10, the best at each charge that the defect held. A relaxation stops, often at its first step in the second functional, once it is predicted to gain under 4 meV more in the first or 8 meV in the second, and that gain is counted. One that runs out of steps may have up to 50 meV left. The size correction (after Kumagai and Oba) uses a static permittivity of 3.4 to 5.4 by axis.", "Only the nearest neighbours are listed, so longer bonds may be left out.", "The remaining notes are on the crystal's structure and ground state.", "The gap in r²SCAN+rVV10 is typically 20 to 30% too narrow, by our tests."], "caution": "Some of these results are doubtful; see the notes after them.", "structure": {"cell": {"a": 7.77, "b": 9.825, "c": 8.766, "beta": 94.91}, "sites": [["Ca", "2a", 0, 0, 0], ["C", "4e", 0.0897, 0.2065, 0.3138], ["C", "4e", 0.1868, 0.5147, 0.9429], ["C", "4e", 0.1997, 0.1265, 0.4317], ["C", "4e", 0.2775, 0.5825, 0.0618], ["C", "4e", 0.3117, 0.194, 0.5384], ["C", "4e", 0.4025, 0.1232, 0.6541], ["O", "4e", 0.018, 0.1435, 0.2015], ["O", "4e", 0.0753, 0.1681, 0.8372], ["O", "4e", 0.2962, 0.5661, 0.5414], ["O", "4e", 0.4643, 0.5794, 0.2809], ["N", "4e", 0.3818, 0.5131, 0.1665], ["H", "4e", 0.1031, 0.5725, 0.8611], ["H", "4e", 0.2718, 0.6913, 0.0805], ["H", "4e", 0.3266, 0.1968, 0.0331], ["H", "4e", 0.3515, 0.5767, 0.4452], ["H", "4e", 0.38, 0.5162, 0.6113], ["H", "4e", 0.4903, 0.1707, 0.7405]], "relaxed_in": "r²SCAN+rVV10", "starting_structure": "a measured one from the Crystallography Open Database"}, "values": {"stable_charges": null, "transition_levels": null, "formation_energy_with_fermi_level_at_valence_band_top_eV": null, "formation_energy_with_fermi_level_in_mid_gap_eV": null}, "ground_state": {"method": "r²SCAN+rVV10", "program": "our DFT code", "energy_above_hull_meV_per_atom": 266, "magnetic_order": "none"}, "notes_on_the_results": {"notes": ["The band edges are HSE06's, by our DFT code, 3.9 eV apart. Aligned by the mean electrostatic potential, HSE06's valence-band top lies 0.49 eV below r²SCAN+rVV10's, and its conduction-band bottom 0.37 eV above r²SCAN+rVV10's, whose gap is 3.02 eV with the supercell's settings. Unless it is said below, a deep level stays put while those edges move, so its depth changes by that edge's shift.", "The defect's levels aren't settled, since at a charge of +3 and +1 a run didn't finish or didn't settle.", "The study goes on without counting those runs of the defect, so none of the numbers below is settled. That leaves no calculated state at a charge of +3, though one there may be stable. It may lie far lower, so any formation energy below may be far too high, and any charge beyond those that were calculated is a guess. As the Fermi level rises through the gap, the defect's charge goes from +1 to 0, then −1. (+1/0) lies 1.93 eV above the valence-band top and 1.95 eV below the conduction-band bottom. (0/−1) lies 3.12 eV above the valence-band top and 0.76 eV below the conduction-band bottom.", "At a charge of +1, one O atom nearby moves 1.3 Å, into the empty site, and then has 2 C at 1.35 Å. At a charge of 0, with one unpaired electron and 70% of the atoms' spin on three C and one O, one O atom nearby moves 1.2 Å, into the empty site, and then has 2 C at 1.39 Å. At a charge of −1, one H atom nearby moves 2.1 Å, into the empty site, and then has 1 C at 1.12 Å, and 3 atoms have between them formed 1 C–O bond of 1.38 Å and 1 C–C bond of 1.51 Å.", "Formation energy, not settled: 0.25 eV with the Fermi level in mid-gap (−1.68 eV at the valence-band top and −0.51 eV at the conduction-band bottom), with a chemical potential, counted from the element at 0 K, of −0.50 eV for N, in equilibrium with elemental C, solid CaCO₃ from the Materials Project, solid CaCO₃·6H₂O from the Materials Project, solid (NH₄)₂CO₃·H₂O from OQMD and solid NH₃·H₂O. By these energies the crystal can't form from H₂, N₂ and O₂ at 1000 K and 1 bar (−0.71 eV for H, −1.03 eV for N and −1.10 eV for O), so, of the growths that its competing phases allow, the one that needs the least of those gases is taken, whether or not it is the best. Under the conditions that favour it least, it costs 0.08 eV more. Where the energy is below zero, the defect would form until it had moved the Fermi level. These energies put the crystal 266 meV per atom above its competing phases of other formulas, so it is taken as level with them, which narrows the chemical potentials' range or fixes them.", "At a charge of +1 the defect can capture an electron from the conduction-band bottom, which frees 1.95 eV. Its luminescence isn't settled, since its levels aren't, so these numbers are only for information. The atoms then move, by 2.8 amu^½ Å in mass-weighted distance, and give 0.63 eV to phonons, so the emission peaks at 1.32 eV. Of that relaxation, 0.23 eV is the correction for the cell's size, mostly for the ions' polarisation beyond it. The motion and its forces are only those within the cell. By the forces that set off that motion, the phonons' mean energy is 115 meV, and so the Huang–Rhys factor is 5.5. That makes the band 0.63 eV wide at half its height in the cold, and 0.64 eV at 300 K. The two states' parabolas cross 0.69 eV up, which is the classical barrier to capture without light. Any error in HSE06's gap passes into these energies.", "At a charge of +3 and +1 at least one starting structure didn't settle, or rearranged the whole cell, and is left out."]}, "run_times": {"this_property": ["Our DFT code, r²SCAN single point, 2 runs (70 atoms): 8 s (16 k-points) and 21 s (60 k-points) on 16 vCPUs (AMD EPYC).", "Our DFT code, r²SCAN single point with band energies, 4 runs (70 atoms): from 15 s (16 k-points, bands at 26 k-points) to 30 s (16 k-points, bands at 69 k-points) on 16 vCPUs, summing to 82 s.", "Our DFT code, HSE06 single point with band energies (70 atoms, 8 k-points, bands at 3 k-points): 2.9 min on 32 vCPUs (Intel Xeon).", "Our DFT code, r²SCAN DFPT Γ-point phonons, permittivity and Born charges with their ground state (70 atoms, 16 k-points, further k-points of its own for the field's response): 5.0 min on 16 vCPUs (Intel Xeon).", "pydefect, finite-size charge corrections, 12 runs: 2 to 3 s each on 4 vCPUs, summing to 28 s.", "Its runs, timed or not, include those on the perfect crystal, and any on an element, but not those behind its hull of competing phases."]}}